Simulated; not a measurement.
{"formula": "Cs3Sb2I6Br3", "space_group": "P-3m1", "property": "Mössbauer parameters", "of": {"nucleus": "121Sb"}, "method": {"name": "r²SCAN+rVV10", "program": "dft", "known_error": "In our tests its isomer shifts missed 16 measured ones by 0.5 mm/s on average, and its quadrupole couplings missed 83 measured ones of various elements, three of them Sb's, by 10% in the median."}, "notes": ["The parameters are for atoms at rest. Velocities are for the γ ray of 37.13 keV. The coupling is eQVzz, for the ground level's tabulated quadrupole moment Q of −543 mb (Stone, IAEA, INDC(NDS)-0833, 2021).", "The isomer shift is against InSb, from the density at the nucleus by a straight line that is fitted to the measured shifts of 16 sites. In our tests that line put InSb itself at +0.47 mm/s, and not at zero. How well it ranks similar crystals hasn't been tested.", "Spin–orbit coupling is left out, which can move the gradients at and beside Sb and I. In our tests it moved some heavy elements' by next to nothing, and Bi's in Bi₂Se₃ by over half.", "The remaining notes are on the crystal's structure and ground state.", "The gap of a halide in r²SCAN+rVV10 is typically 25 to 35% too narrow, by our tests.", "With spin–orbit coupling a gap in r²SCAN+rVV10 is usually too narrow, so it needn't be nearer the real one than the gap without."], "structure": {"cell": {"a": 8.232, "c": 10.05}, "sites": [["Cs", "1a", 0, 0, 0], ["Cs", "2d", "1/3", "2/3", 0.3143], ["Sb", "2d", "1/3", "2/3", 0.8245], ["I", "6i", 0.165, 0.835, 0.6673], ["Br", "3e", 0.5, 0, 0]], "relaxed_in": "r²SCAN+rVV10", "starting_structure": "a calculated one, made by putting other elements into a structure from the Materials Project or the Crystallography Open Database and relaxing it with the learned potential PET-OMat"}, "values": {"sites": {"Sb": {"isomer_shift_mm_per_s": -7.94, "quadrupole_coupling_mm_per_s": 1.53, "Vzz_1e21_V_per_m2": -3.5, "asymmetry": 0, "Vzz_axis": "along c"}}}, "ground_state": {"method": "r²SCAN+rVV10", "program": "dft", "energy_above_hull_meV_per_atom": 4, "magnetic_order": "none"}, "notes_on_the_results": {"notes": ["By Löwdin's projections, Sb's valence shell holds 1.94 s and 2.36 p electrons, of which the p orbital along the axis of Vzz holds 0.81 electrons, and the two across it 0.78 each on average. These counts move charge from anions to cations, so they compare only between sites with like neighbours, and to about 0.03 electron. In our tests an imbalance of under 0.2 electron followed the gradient poorly. In a few test crystals an s electron was worth about −19 mm/s of shift, and a p electron +1."]}, "run_times": {"this_property": ["r²SCAN+rVV10 single point with electric field gradients (14 atoms, 100 k-points): 15 s on 16 vCPUs (Intel Xeon).", "r²SCAN+rVV10 single point (14 atoms, 100 k-points): 34 s on 16 vCPUs (Intel Xeon).", "Together these used 13 vCPU-minutes."]}}